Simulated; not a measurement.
{"guest": "I", "face": "NbSi₂(10-12)", "about": "I in place of Si, from the face inwards. That bears on whether it gathers at the face of a growing film of NbSi2, or is buried in it. The face was cut from the crystal with a = 4.81, c = 6.61 Å, with Si outermost.", "method": "Plane-wave PAW DFT in VASP 6.6.1, with its usual datasets at 450 eV. rev-vdW-DF2 made the structures, from the proposals of the learned potential PET-MAD. RPBE, BEEF-vdW and r²SCAN+rVV10 are single points on those, with all lengths scaled to each one's own lattice. The face is an ideal one, in a small cell with no other defect, and energies are electronic unless they say otherwise. The slab is Nb24Si52, 10.2 Å thick with its lowest 24 atoms held, in a cell of 1.02 nm² by 23.9 Å. Its k-mesh is 2×2 shifted for structures and 4×3 shifted for energies, which are extrapolated from a Gaussian smearing of 0.2 eV, and have a dipole correction. The slab's runs have no spin, and each state was tested for a magnet from one start in rev-vdW-DF2. As the clean slab relaxed, an atom moved by 0.39 Å from the ideal cut. Against rev-vdW-DF2's, lengths are +0.5% in RPBE, +0.0% in BEEF-vdW, -0.4% in r²SCAN+rVV10. The guest is counted from HI less ½ H2, in the gas, and the atom that it replaces from solid Si, which needn't be in equilibrium with this compound.", "search": "One Si atom was replaced in each of 4 of its planes. At each site, PET-MAD relaxed 32 starts up to 1.5 Å off the site, and DFT the lowest one or two that stayed within 2.4 Å of it and left the other atoms on theirs. Any structure in which whole planes of the film had slid was set aside, even if lower, since these values are for the unfaulted film. The guest may be lower between the atoms, on top of the face, or where a neighbour has filled the site, none of which is sought here, and nor is any barrier.", "known_errors": ["Our check against measurements, mostly quoted ones, had only lone atoms in pure metals, with no halogen and only two on a lattice site. It added the interstitials' zero-point energies. For the deepest H's energy against the enthalpy of solution in the bulk, in 14 cases (H), rev-vdW-DF2 was off by a mean 0.11 eV (24% of their mean size), and by 21% in the changes between them, which met our mark. The first figure is 42% in RPBE, 52% in BEEF-vdW and 23% in r²SCAN+rVV10. For the face's state against the deepest, beside the enthalpy of segregation, in 15 cases (C, S, Si and H), rev-vdW-DF2 was off by a mean 0.29 eV (23% of their mean size), and by 56% in the changes between them, which missed our mark. The first figure is 25% in RPBE, 25% in BEEF-vdW and 30% in r²SCAN+rVV10. Those on a lattice site were off by 0.70 eV (50%) and 0.75 eV (79%), against measurements that we had marked beforehand as weak.", "In random samples, the differences between a case's states and tops moved by a mean 0.01 eV (1% of their mean size) and at most 0.10 eV, in 174 cases, with two more k-points each way in rev-vdW-DF2. Lone atoms' formation energies then moved by a mean 0.01 eV (1% of their mean size) and at most 0.14 eV, in 171 cases. The Bader charges' grid wasn't tested.", "Our DFT code, a second code with its own datasets, differed on the energies between states and tops by a mean 0.02 eV (1% of their mean size) and at most 0.14 eV, in 122 cases, and in r²SCAN+rVV10 by a mean 0.02 eV (1% of their mean size) and at most 0.15 eV, in 122 cases. It didn't repeat the formation energies.", "On lattice sites, a larger slab moved those differences in rev-vdW-DF2 by a mean 0.11 eV (13% of their mean size) and at most 0.53 eV, in 18 cases, and the formation energies by a mean 0.09 eV (5% of their mean size) and at most 0.59 eV, in 20 cases.", "Between the atoms, a larger slab moved those differences in rev-vdW-DF2 by a mean 0.08 eV (4% of their mean size) and at most 0.37 eV, in 9 cases, and the formation energies by a mean 0.05 eV (4% of their mean size) and at most 0.20 eV, in 9 cases.", "With three times the starts, on the same potential, 1 of 119 states and 1 of 15 tops were new or over 0.05 eV lower."], "sites": [{"site_under_the_outermost_atoms_Å": 0.0, "the_guest_lies": "beside or over the vacancy, rather than in it", "formation_energy_eV": {"rev-vdW-DF2": -1.27, "RPBE": -0.75, "BEEF-vdW": -1.14, "r²SCAN+rVV10": -1.31, "range": "0.56 eV, 50% of their mean size", "signs": "agree"}, "energy_over_that_at_4.1_Å_eV": {"rev-vdW-DF2": -4.17, "RPBE": -4.46, "BEEF-vdW": -4.51, "r²SCAN+rVV10": -4.59, "range": "0.42 eV, 9% of their mean size", "signs": "agree"}, "in_rev-vdW-DF2": {"move_off_the_site_Å": 1.76, "height_over_the_clean_face's_outermost_atoms_Å": 1.27, "nearest_neighbours_Å": {"Nb": [2.84, 2.86]}, "bader_charge_e": -0.46, "largest_move_of_a_film_atom_Å": 0.29, "it_and_its_neighbours_Å": "I 0.00 0.00 1.27; Nb 1.39 1.45 -0.73; Nb 0.09 -1.57 -1.12"}}, {"site_under_the_outermost_atoms_Å": 0.4, "the_guest_lies": "beside or over the vacancy, rather than in it", "formation_energy_eV": {"rev-vdW-DF2": -1.42, "RPBE": -0.75, "BEEF-vdW": -1.18, "r²SCAN+rVV10": -1.39, "range": "0.67 eV, 57% of their mean size", "signs": "agree"}, "energy_over_that_at_4.1_Å_eV": {"rev-vdW-DF2": -4.32, "RPBE": -4.45, "BEEF-vdW": -4.55, "r²SCAN+rVV10": -4.67, "range": "0.35 eV, 8% of their mean size", "signs": "agree"}, "in_rev-vdW-DF2": {"move_off_the_site_Å": 0.94, "height_over_the_clean_face's_outermost_atoms_Å": 0.45, "nearest_neighbours_Å": {"Nb": [2.88, 2.93, 3.38], "Si": [3.29, 3.34]}, "bader_charge_e": -0.42, "largest_move_of_a_film_atom_Å": 0.13, "it_and_its_neighbours_Å": "I 0.00 0.00 0.45; Nb -2.08 1.14 -1.19; Nb -0.83 -1.97 -1.56; Si 0.36 2.17 -1.99; Si 1.55 -0.90 -2.37; Nb 2.76 1.09 -1.17"}}, {"site_under_the_outermost_atoms_Å": 1.9, "the_guest_lies": "in the site", "formation_energy_eV": {"rev-vdW-DF2": 2.29, "RPBE": 3.07, "BEEF-vdW": 2.73, "r²SCAN+rVV10": 2.64, "range": "0.78 eV, 29% of their mean size", "signs": "agree"}, "energy_over_that_at_4.1_Å_eV": {"rev-vdW-DF2": -0.61, "RPBE": -0.63, "BEEF-vdW": -0.64, "r²SCAN+rVV10": -0.64, "range": "0.03 eV, 5% of their mean size", "signs": "agree"}, "in_rev-vdW-DF2": {"move_off_the_site_Å": 0.44, "height_over_the_clean_face's_outermost_atoms_Å": -1.49, "nearest_neighbours_Å": {"Nb": [2.63, 2.66, 2.7, 2.91], "Si": [2.81, 2.88, 3.04, 3.13, 3.18, 3.19]}, "bader_charge_e": -0.5, "largest_move_of_a_film_atom_Å": 1.06, "it_and_its_neighbours_Å": "I 0.00 0.00 -1.49; Nb -1.26 2.17 -0.73; Nb 2.47 -0.93 -1.16; Nb -2.53 -0.88 -1.20; Si 1.28 1.68 0.37; Si -1.27 -1.85 -3.29; Nb 1.17 -0.61 -4.08; Si 0.72 -2.60 -0.08; Si 2.41 1.40 -2.92; Si -2.48 1.40 -2.90; Si 1.15 -2.81 -2.45"}}, {"site_under_the_outermost_atoms_Å": 4.1, "the_guest_lies": "in the site", "formation_energy_eV": {"rev-vdW-DF2": 2.9, "RPBE": 3.7, "BEEF-vdW": 3.37, "r²SCAN+rVV10": 3.28, "range": "0.80 eV, 24% of their mean size", "signs": "agree"}, "in_rev-vdW-DF2": {"move_off_the_site_Å": 0.06, "height_over_the_clean_face's_outermost_atoms_Å": -4.08, "nearest_neighbours_Å": {"Nb": [2.67, 2.72, 2.76, 2.77, 2.87], "Si": [2.82, 2.83, 2.85, 2.94, 2.96, 3.25]}, "bader_charge_e": -0.52, "largest_move_of_a_film_atom_Å": 0.3, "it_and_its_neighbours_Å": "I 0.00 0.00 -4.08; Nb -0.04 0.22 -1.41; Nb -1.27 -0.90 -6.30; Nb 2.37 -1.13 -3.26; Nb -0.04 2.14 -5.85; Si 1.28 -2.06 -5.53; Si 0.03 2.69 -3.20; Si 2.46 1.10 -5.00; Nb -2.50 -1.14 -3.25; Si -2.60 1.04 -4.99; Si -0.16 -2.33 -2.26; Si 2.37 1.32 -2.28"}}], "doubts": ["Some of these results are doubtful; see the notes after them."], "notes_on_the_results": {"doubts": ["The state at 1.9 Å isn't the lowest that was found. A structure with one of the film's atoms moved by over 1.5 Å lies 1.34 eV lower, in rev-vdW-DF2 on the structures' mesh, and such structures weren't sought for themselves."]}, "run_times": ["rev-vdW-DF2 single points on a crystal at several volumes in VASP, 2 runs (2 to 9 atoms): 395 to 774 s each on 16 vCPUs (AMD EPYC).", "RPBE single points on a crystal at several volumes in VASP, 2 runs (2 to 9 atoms): 23 to 153 s each on 16 vCPUs (AMD EPYC).", "BEEF-vdW single points on a crystal at several volumes in VASP, 2 runs (2 to 9 atoms): 395 to 795 s each on 16 vCPUs (AMD EPYC).", "r²SCAN+rVV10 single points on a crystal at several volumes in VASP, 2 runs (2 to 9 atoms): 367 to 637 s each on 16 vCPUs (AMD EPYC).", "a search with the learned potential PET-MAD, 5 runs (76 atoms): 60 to 116 s each on 16 vCPUs (AMD EPYC, Intel Xeon).", "rev-vdW-DF2 relaxation of a slab in VASP, with the learned potential PET-MAD choosing the steps, 9 runs (76 atoms): 690 to 1,350 s each on 16 vCPUs (AMD EPYC, Intel Xeon).", "rev-vdW-DF2 single point on a slab in VASP, with Bader's charges by critic2, 5 runs (76 atoms): 550 to 766 s each on 16 vCPUs (AMD EPYC, Intel Xeon).", "RPBE, BEEF-vdW and r²SCAN+rVV10 single points on a slab in VASP, 5 runs (76 atoms): 3,948 to 6,743 s each on 16 vCPUs (AMD EPYC, Intel Xeon).", "rev-vdW-DF2 test for spin in VASP, 5 runs (76 atoms): 742 to 4,173 s each on 16 vCPUs (AMD EPYC).", "rev-vdW-DF2 relaxation of a molecule, and its single points in four functionals, in VASP, 2 runs (2 atoms): 132 to 291 s each on 16 vCPUs (AMD EPYC, Intel Xeon)."]}